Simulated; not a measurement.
{"formula": "FeCoGe4", "space_group": "I4/mcm", "property": "magnetic moments under pressure", "method": {"name": "r²SCAN, from cells of slightly less and more volume with the shape and atoms relaxed, at 0 K", "program": "dft", "known_error": "In our tests of r²SCAN on three strongly magnetic metals, the net moment's fall with pressure was within 12% of the measured one in two of them, but three times too small in YFe₂, and in 29 crystals whose d ln m/d ln V was 1 or more, another meta-GGA found no magnetic order in half, and typically differed by a factor of two in the rest."}, "notes": ["The remaining notes are on the crystal's structure and ground state.", "r²SCAN puts the magnetic metals Cr, Fe and Co too low in energy beside many of their compounds, so one that has been made can seem unstable, most of all where that element is among its competing phases.", "r²SCAN can give a metal moments that are too large, or that the real one lacks, and can choose the wrong order."], "structure": {"cell": {"a": 5.775, "c": 10.34}, "sites": [["Fe", "4c", 0, 0, 0], ["Co", "4a", 0, 0, 0.25], ["Ge", "16l", 0.1566, 0.6566, 0.1324]], "relaxed_in": "r²SCAN", "starting_structure": "a calculated one from the Alexandria database"}, "values": {"log_moment_slope_with_log_volume": 1.57, "hydrostatic_bulk_modulus_GPa": 116}, "ground_state": {"method": "r²SCAN", "program": "dft", "energy_above_hull_meV_per_atom": 201, "magnetic_order": "antiferromagnetic"}, "notes_on_the_results": {"notes": ["With 2% less and more volume (steps of 0.02 in ln V), and the shape and atoms relaxed, in the same magnetic order, the pressure changes by +2.44 and −2.21 GPa, which is a bulk modulus of 116 GPa. Each 1% of volume changes a by 0.36% and c by 0.28%.", "The integral of the spin density's size, which is 0.51 μB per atom, changes by −3.24% when squeezed and by +3.03% when stretched, so d ln m/d ln V is 1.57."]}, "run_times": {"this_property": ["r²SCAN relaxation in a fixed cell, 5 runs (12 atoms, 600 k-points, spin-polarised): from 16 s to 65 s (both of those: 2 steps) on 16 vCPUs, summing to 3.1 min."]}}